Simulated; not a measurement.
{"formula": "CdZnPdF6", "space_group": "P-31c", "property": "magnetic ordering temperature, exchange couplings and magnons", "method": {"name": "r²SCAN fit to collinear orders' energies, with a classical Monte Carlo", "program": "The DFT code and UppASD 6.0.2", "known_error": "On insulators in our tests, it came within a quarter of the measured ordering temperature for 8 of 17, and was mostly too high."}, "notes": ["The couplings are from the energies of collinear orders, with the relaxed crystal held. 10 runs were made, in cells of up to 36 atoms. The k-meshes have 24 to 48 points.", "The magnons are from linear spin-wave theory without anisotropy.", "The Curie–Weiss temperature is much rougher than an ordering temperature, and can have the wrong sign where couplings compete.", "A coupling's neighbours are the number of such pairs that an atom of its first site has, on average.", "With the same couplings, quantum spins S would have mean-field and Curie–Weiss temperatures (S + 1)/S times as large as these classical ones.", "The remaining notes are on the crystal's structure and ground state.", "r²SCAN can choose the wrong magnetic order, or give one to a crystal that really has none."], "caution": "The crystal's structure or ground state is in some doubt; see the notes after the results.", "structure": {"cell": {"a": 5.438, "c": 9.419}, "sites": [["Cd", "2b", 0, 0, 0], ["Zn", "2c", "1/3", "2/3", 0.25], ["Pd", "2d", "2/3", "1/3", 0.25], ["F", "12i", 0.0206, 0.3529, 0.1325]], "relaxed_in": "r²SCAN", "starting_structure": "a calculated one from the Alexandria database"}, "values": {"neel_temperature_K": 1.8, "mean_field_temperature_K": 2.6, "curie_weiss_temperature_K": -4.4, "model_keeps_the_order": true, "magnon_bandwidth_meV": 0.9, "fastest_magnon_speed_km_per_s": 0.64, "slowest_magnon_speed_km_per_s": 0.24, "mean_spins_with_what_they_induce_μB": {"Pd": 2.0}, "chief_couplings": [{"pair": "Pd–Pd", "distance_Å": 5.44, "neighbours": 6, "spins": "parallel", "J_meV": -0.04}, {"pair": "Pd–Pd", "distance_Å": 5.66, "neighbours": 6, "spins": "opposed", "J_meV": -0.13}, {"pair": "Pd–Pd", "distance_Å": 7.85, "neighbours": 6, "spins": "opposed", "J_meV": -0.02}]}, "ground_state": {"method": "r²SCAN", "program": "dft", "energy_above_hull_meV_per_atom": 36, "magnetic_order": "antiferromagnetic"}, "notes_on_the_results": {"notes": ["They are fitted to E = −Σ J e·e over pairs of unit vectors, so a positive J favours parallel spins. There are 3 couplings, out to 7.8 Å, which take in those of longer bonds. The fit misses the energies by 0.00 meV per spin, where those energies span 0.90 meV per spin.", "All of one atom's couplings add up to: Pd +0.67 meV. In such a sum each counts as positive where it favours this order. In the model, parallel spins lie 0.90 meV per spin above this order, with the structure held.", "In the model this order is stable against every small turn, so no spiral, canting or other order lies lower.", "The remaining notes are on the crystal's structure and ground state.", "Without a U, the gap in r²SCAN of a compound with moments on an open d shell can be several times too narrow."]}, "run_times": {"this_property": ["r²SCAN single point, 2 runs (18 atoms, 48 k-points, spin-polarised): 19 to 27 s each on 4 vCPUs (Intel Xeon).", "r²SCAN single point, 8 runs (36 atoms, spin-polarised): from 10 s to 21 s (both of those: 24 k-points) on 16 vCPUs (Intel Xeon), summing to 1.9 min.", "UppASD, classical Heisenberg Monte Carlo temperature scan with the model's ground state and spin waves (2 spins and 18 couplings per cell, supercells of some thousands of spins): 15 s on 16 vCPUs (Intel Xeon).", "Together these used 38 vCPU-minutes."]}}